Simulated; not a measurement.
{"guest": "Ti", "face": "NiSi₂(111)", "about": "Ti in place of Si, from the face inwards. That bears on whether it gathers at the face of a growing film of NiSi2, or is buried in it. The face was cut from the crystal with a = 5.44 Å, with Si outermost.", "method": "Plane-wave PAW DFT in VASP 6.6.1, with its usual datasets at 450 eV. rev-vdW-DF2 made the structures, from the proposals of the learned potential PET-MAD. RPBE, BEEF-vdW and r²SCAN+rVV10 are single points on those, with all lengths scaled to each one's own lattice. The face is an ideal one, in a small cell with no other defect, and energies are electronic unless they say otherwise. The slab is Ni16Si32, 10.9 Å thick with its lowest 16 atoms held, in a cell of 0.51 nm² by 24.5 Å. Its k-mesh is 3×3 for structures and 5×5 for energies, which are extrapolated from a Gaussian smearing of 0.2 eV, and have a dipole correction. The slab's runs have no spin, and each state was tested for a magnet from one start in rev-vdW-DF2. Against rev-vdW-DF2's, lengths are +0.8% in RPBE, +0.3% in BEEF-vdW, -1.0% in r²SCAN+rVV10. The guest is counted from solid Ti, and the atom that it replaces from solid Si, which needn't be in equilibrium with this compound.", "search": "One Si atom was replaced in each of 4 of its planes. At each site, PET-MAD relaxed 32 starts up to 1.5 Å off the site, and DFT the lowest one or two that stayed within 2.4 Å of it and left the other atoms on theirs. Any structure in which whole planes of the film had slid was set aside, even if lower, since these values are for the unfaulted film. The guest may be lower between the atoms, on top of the face, or where a neighbour has filled the site, none of which is sought here, and nor is any barrier.", "known_errors": ["Our check against measurements, mostly quoted ones, had only lone atoms in pure metals, with no halogen and only two on a lattice site. It added the interstitials' zero-point energies. For the deepest H's energy against the enthalpy of solution in the bulk, in 14 cases (H), rev-vdW-DF2 was off by a mean 0.11 eV (24% of their mean size), and by 21% in the changes between them, which met our mark. The first figure is 42% in RPBE, 52% in BEEF-vdW and 23% in r²SCAN+rVV10. For the face's state against the deepest, beside the enthalpy of segregation, in 15 cases (C, S, Si and H), rev-vdW-DF2 was off by a mean 0.29 eV (23% of their mean size), and by 56% in the changes between them, which missed our mark. The first figure is 25% in RPBE, 25% in BEEF-vdW and 30% in r²SCAN+rVV10. Those on a lattice site were off by 0.70 eV (50%) and 0.75 eV (79%), against measurements that we had marked beforehand as weak.", "In random samples, the differences between a case's states and tops moved by a mean 0.01 eV (1% of their mean size) and at most 0.10 eV, in 174 cases, with two more k-points each way in rev-vdW-DF2. Lone atoms' formation energies then moved by a mean 0.01 eV (1% of their mean size) and at most 0.14 eV, in 171 cases. The Bader charges' grid wasn't tested.", "Our DFT code, a second code with its own datasets, differed on the energies between states and tops by a mean 0.02 eV (1% of their mean size) and at most 0.14 eV, in 122 cases, and in r²SCAN+rVV10 by a mean 0.02 eV (1% of their mean size) and at most 0.15 eV, in 122 cases. It didn't repeat the formation energies.", "On lattice sites, a larger slab moved those differences in rev-vdW-DF2 by a mean 0.11 eV (13% of their mean size) and at most 0.53 eV, in 18 cases, and the formation energies by a mean 0.09 eV (5% of their mean size) and at most 0.59 eV, in 20 cases.", "Between the atoms, a larger slab moved those differences in rev-vdW-DF2 by a mean 0.08 eV (4% of their mean size) and at most 0.37 eV, in 9 cases, and the formation energies by a mean 0.05 eV (4% of their mean size) and at most 0.20 eV, in 9 cases.", "With three times the starts, on the same potential, 1 of 119 states and 1 of 15 tops were new or over 0.05 eV lower."], "sites": [{"site_under_the_outermost_atoms_Å": 0.0, "the_guest_lies": "beside or over the vacancy, rather than in it", "formation_energy_eV": {"rev-vdW-DF2": -0.19, "RPBE": -0.29, "BEEF-vdW": -0.38, "r²SCAN+rVV10": 0.11, "range": "0.49 eV, 202% of their mean size", "signs": "differ"}, "energy_over_that_at_4.6_Å_eV": {"rev-vdW-DF2": 0.39, "RPBE": 0.21, "BEEF-vdW": 0.12, "r²SCAN+rVV10": 0.59, "range": "0.47 eV, 144% of their mean size", "signs": "agree"}, "in_rev-vdW-DF2": {"move_off_the_site_Å": 2.15, "height_over_the_clean_face's_outermost_atoms_Å": -2.15, "nearest_neighbours_Å": {"Si": [2.48, 2.48, 2.48, 2.5, 2.5, 2.5, 2.54], "Ni": [2.7, 2.7, 2.7, 2.79, 2.79, 2.79]}, "bader_charge_e": 1.09, "largest_move_of_a_film_atom_Å": 0.27, "it_and_its_neighbours_Å": "Ti 0.00 0.00 -2.15; Si 0.00 2.29 -1.18; Si -1.98 -1.14 -1.18; Si 1.98 -1.14 -1.18; Si 0.00 -2.33 -3.05; Si -2.01 1.16 -3.05; Si 2.01 1.16 -3.05; Si 0.00 0.00 -4.69; Ni 1.99 1.15 -0.72; Ni 0.00 -2.30 -0.72; Ni -1.99 1.15 -0.72; Ni -1.95 -1.13 -3.79; Ni 0.00 2.25 -3.79; Ni 1.95 -1.13 -3.79"}}, {"site_under_the_outermost_atoms_Å": 1.4, "the_guest_lies": "in the site", "formation_energy_eV": {"rev-vdW-DF2": -0.19, "RPBE": -0.14, "BEEF-vdW": -0.11, "r²SCAN+rVV10": -0.08, "range": "0.11 eV, 85% of their mean size", "signs": "agree"}, "energy_over_that_at_4.6_Å_eV": {"rev-vdW-DF2": 0.38, "RPBE": 0.37, "BEEF-vdW": 0.39, "r²SCAN+rVV10": 0.39, "range": "0.02 eV, 5% of their mean size", "signs": "agree"}, "in_rev-vdW-DF2": {"move_off_the_site_Å": 0.05, "height_over_the_clean_face's_outermost_atoms_Å": -1.39, "nearest_neighbours_Å": {"Ni": [2.36, 2.36, 2.36, 2.5], "Si": [2.61, 2.61, 2.61, 2.73, 2.73, 2.73]}, "bader_charge_e": 1.25, "largest_move_of_a_film_atom_Å": 0.1, "it_and_its_neighbours_Å": "Ti 0.00 0.00 -1.39; Ni 1.96 -1.13 -0.69; Ni 0.00 2.26 -0.69; Ni -1.96 -1.13 -0.69; Ni 0.00 0.00 -3.88; Si -1.94 1.12 -0.04; Si 0.00 -2.24 -0.04; Si 1.94 1.12 -0.04; Si 1.90 -1.09 -3.01; Si 0.00 2.19 -3.01; Si -1.90 -1.10 -3.01"}}, {"site_under_the_outermost_atoms_Å": 3.0, "the_guest_lies": "in the site", "formation_energy_eV": {"rev-vdW-DF2": -0.77, "RPBE": -0.72, "BEEF-vdW": -0.72, "r²SCAN+rVV10": -0.7, "range": "0.07 eV, 10% of their mean size", "signs": "agree"}, "energy_over_that_at_4.6_Å_eV": {"rev-vdW-DF2": -0.2, "RPBE": -0.21, "BEEF-vdW": -0.21, "r²SCAN+rVV10": -0.23, "range": "0.03 eV, 14% of their mean size", "signs": "agree"}, "in_rev-vdW-DF2": {"move_off_the_site_Å": 0.09, "height_over_the_clean_face's_outermost_atoms_Å": -2.95, "nearest_neighbours_Å": {"Ni": [2.34, 2.43, 2.43, 2.43], "Si": [2.69, 2.69, 2.69, 2.75, 2.75, 2.75]}, "bader_charge_e": 1.26, "largest_move_of_a_film_atom_Å": 0.12, "it_and_its_neighbours_Å": "Ti 0.00 0.00 -2.95; Ni 0.00 0.00 -0.60; Ni 1.96 1.13 -3.83; Ni -1.96 1.13 -3.83; Ni 0.00 -2.26 -3.83; Si 0.00 -2.23 -1.44; Si -1.93 1.12 -1.44; Si 1.93 1.12 -1.44; Si 0.00 2.20 -4.60; Si 1.90 -1.10 -4.60; Si -1.90 -1.10 -4.60"}}, {"site_under_the_outermost_atoms_Å": 4.6, "the_guest_lies": "in the site", "formation_energy_eV": {"rev-vdW-DF2": -0.57, "RPBE": -0.51, "BEEF-vdW": -0.51, "r²SCAN+rVV10": -0.47, "range": "0.10 eV, 19% of their mean size", "signs": "agree"}, "in_rev-vdW-DF2": {"move_off_the_site_Å": 0.05, "height_over_the_clean_face's_outermost_atoms_Å": -4.57, "nearest_neighbours_Å": {"Ni": [2.41, 2.41, 2.41, 2.42], "Si": [2.7, 2.7, 2.7, 2.71, 2.71, 2.71]}, "bader_charge_e": 1.26, "largest_move_of_a_film_atom_Å": 0.15, "it_and_its_neighbours_Å": "Ti 0.00 0.00 -4.57; Ni 0.00 2.27 -3.76; Ni 1.97 -1.13 -3.76; Ni -1.97 -1.13 -3.76; Ni 0.00 0.00 -6.99; Si -1.92 1.11 -3.03; Si 0.00 -2.22 -3.03; Si 1.92 1.11 -3.03; Si 0.00 2.21 -6.14; Si -1.92 -1.11 -6.14; Si 1.92 -1.11 -6.14"}}], "run_times": ["rev-vdW-DF2 single points on a crystal at several volumes in VASP, 3 runs (2 to 3 atoms): 395 to 539 s each on 16 vCPUs (AMD EPYC).", "RPBE single points on a crystal at several volumes in VASP, 3 runs (2 to 3 atoms): 23 to 63 s each on 16 vCPUs (AMD EPYC).", "BEEF-vdW single points on a crystal at several volumes in VASP, 3 runs (2 to 3 atoms): 395 to 542 s each on 16 vCPUs (AMD EPYC).", "r²SCAN+rVV10 single points on a crystal at several volumes in VASP, 3 runs (2 to 3 atoms): 160 to 367 s each on 16 vCPUs (AMD EPYC).", "a search with the learned potential PET-MAD, 5 runs (48 atoms): 30 to 45 s each on 16 vCPUs (AMD EPYC, Intel Xeon).", "rev-vdW-DF2 relaxation of a slab in VASP, with the learned potential PET-MAD choosing the steps, 6 runs (48 atoms): 248 to 575 s each on 16 vCPUs (AMD EPYC, Intel Xeon).", "rev-vdW-DF2 single point on a slab in VASP, with Bader's charges by critic2, 5 runs (48 atoms): 268 to 444 s each on 16 vCPUs (AMD EPYC, Intel Xeon).", "RPBE, BEEF-vdW and r²SCAN+rVV10 single points on a slab in VASP, 5 runs (48 atoms): 1,330 to 2,264 s each on 16 vCPUs (AMD EPYC, Intel Xeon).", "rev-vdW-DF2 test for spin in VASP, 5 runs (48 atoms): 492 to 738 s each on 16 vCPUs (AMD EPYC)."]}